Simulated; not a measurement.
{"formula": "Ti3Sb", "space_group": "Pmmn", "property": "relaxed structure and formation energy", "method": {"name": "r²SCAN", "program": "dft", "known_error": "On compounds other than oxides and halides in our tests, it missed measured formation enthalpies by 0.06 eV per atom and volumes by 1.6% on average. Its competing phases and elements may have used any of our builds. Put on one zero, their energies agreed within 0.13 meV per atom in nine of ten, but about one magnetic run in fifty ended in another state."}, "notes": ["A learned potential took the relaxation's first steps, and DFT finished it. No distortion of lower symmetry was looked for, except any that an order of spins or orbitals brings, so the crystal may be unstable against one.", "The values with spin–orbit coupling rest on a further run, with no atom moved and the spins started along c. All the others leave it out.", "The hull is built from a list of measured and predicted phases of these elements, in the same method. Most of those were relaxed by a learned potential and then loosely by DFT, which in a few left the potential's cell as it was.", "In our tests the cohesive energies of 22 transition metals missed by 0.4 eV per atom on average, and a compound carries its elements' errors in proportion.", "The states at the Fermi level are averaged over about 0.1 eV.", "A label such as Ti1 counts that element's sites, in the structure's order.", "The formation energy is relative to ω-Ti (lower in r²SCAN than its usual form) and rhombohedral Sb.", "r²SCAN can give a metal moments that are too large, or that the real one lacks, and can choose the wrong order."], "values": {"formation_energy_eV_per_atom": -0.383, "energy_above_hull_meV_per_atom": 61, "cohesive_energy_eV_per_atom": 4.53, "band_gap_eV": 0.0, "states_at_fermi_level_per_eV_per_atom": 0.77, "unenhanced_sommerfeld_coefficient_mJ_per_K2_per_mol_of_atoms": 1.81, "density_g_per_cm3": 6.18, "volume_Å3_per_atom": 17.83, "magnetic_order": "antiferromagnetic", "kind_of_order_is_decided_in_this_method": true, "net_moment_μB_per_formula_unit": 0.0, "formation_energy_with_spin_orbit_eV_per_atom": -0.381, "band_gap_with_spin_orbit_eV": 0.0, "states_at_fermi_level_with_spin_orbit_per_eV_per_atom": 0.77, "dimensions_of_bonding": 3, "is_polar": false, "nearest_neighbours_Å": {"Ti–Ti": 2.81, "Ti–Sb": 2.85}, "neighbours": {"Ti1": "4 Sb (2 at 2.85 and 2 at 2.88 Å) and 8 Ti (2 at 2.95, 4 at 2.99 and 2 at 3.01 Å) [anticuboctahedron]", "Ti2": "8 Ti at 2.81 to 3.01 Å and 4 Sb (1 at 2.90, 2 at 2.97 and 1 at 3.06 Å) [anticuboctahedron]", "Sb": "12 Ti at 2.85 to 3.06 Å [anticuboctahedron]"}, "lowest_mixture_of_other_formulas": [{"formula": "Ti2Sb", "space_group": "Cmce", "share_of_atoms": 0.75, "formation_energy_eV_per_atom": -0.551, "structure_is_from": "our own calculations"}, {"formula": "Ti", "share_of_atoms": 0.25}], "energy_above_that_mixture_meV_per_atom": 31}, "measured": ["Measured on Ti3Sb (phase not stated): band gap 0 eV (a metal, no gap).", "Measured on Ti3Sb (Pm-3n): band gap 0 eV (a metal, no gap).", "Measured on Ti3Sb (A15, Pm-3n): band gap 0 eV (a metal, no gap).", "Measured on Ti3Sb (Pm-3n): volume 17.76 Å³/atom (diffraction)."], "structure": {"origin_choice": 2, "cell": {"a": 4.777, "b": 5.698, "c": 5.239}, "sites": [["Ti", "2a", 0.25, 0.25, 0.1474], ["Ti", "4e", 0.25, 0.5004, 0.6412], ["Sb", "2b", 0.25, 0.75, 0.1587]], "relaxed_in": "r²SCAN", "before_relaxation": {"source": "a calculated one from the Open Quantum Materials Database", "space_group": "Pmmn", "origin_choice": 2, "cell": {"a": 4.751, "b": 5.697, "c": 5.207}, "sites": [["Ti", "2a", 0.25, 0.25, 0.1554], ["Ti", "4e", 0.25, 0.5001, 0.6433], ["Sb", "2b", 0.25, 0.75, 0.156]]}}, "notes_on_the_results": {"notes": ["The crystal lies 61 meV per atom above another structure of this formula, a measured one (COD 1531827) in space group Pm-3n. That structure has a formation energy of −0.444 eV per atom and 17.8 Å³ per atom, and is listed with 8 atoms in its primitive cell. On its own mesh of k-points, that structure's gap is zero in r²SCAN (a full calculation may find another magnetic order, and a gap that differs by about 1 eV)."]}, "run_times": {"relaxation_and_ground_state": ["The learned potential PET-MAD, first guess at the structure, which DFT may not use (8 atoms): 13 s on 4 vCPUs (Intel Xeon).", "r²SCAN single point, 10 runs (8 atoms): from 14 s (300 k-points, light settings) to 52 s (300 k-points, spin-polarised, light settings) on 4 vCPUs (Intel Xeon), summing to 5.2 min.", "r²SCAN single point, 18 runs (spin-polarised): from 11 s (8 atoms, 600 k-points) to 86 s (16 atoms, 150 k-points, light settings) on 16 vCPUs, summing to 11 min.", "r²SCAN relaxation, 3 runs (spin-polarised): from 27 s (8 atoms, 256 k-points, 5 steps) to 61 s (8 atoms, 256 k-points, 7 steps) on 16 vCPUs (Intel Xeon), summing to 2.0 min.", "r²SCAN single point with band energies (16 atoms, 336 k-points, bands at 174 k-points, spin-polarised): 68 s on 16 vCPUs (Intel Xeon).", "r²SCAN single point with density of states (16 atoms, 64 k-points, 512-point k-mesh for the density of states, spin-polarised): 39 s on 16 vCPUs (Intel Xeon).", "r²SCAN+SOC single point with density of states (16 atoms, 64 k-points, 512-point k-mesh for the density of states): 2.9 min on 16 vCPUs (Intel Xeon).", "Together these used 5.0 vCPU-hours."]}}